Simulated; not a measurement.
{"material": "amorphous Al₅₂Si₄₈ oxynitride with 24% N", "family": "silicate glasses and oxynitrides", "design": {"base": "Si", "second": "Al", "second_percent": 52, "third": null, "third_percent": 0, "fourth": null, "fourth_percent": 0, "nitrogen": 24}, "nominal_atomic_percent": {"Al": 20.36, "N": 14.6, "O": 46.24, "Si": 18.8}, "method": "One cell of this glass, which learned potentials quenched from the melt and DFT then relaxed. One cell's values scatter about the glass's. Springs kept the hot anions from pairing. So fast a quench leaves more disorder than a real glass has, and the composition may really crystallise or unmix. VASP then calculated the cells in r²SCAN+rVV10 at one k-point, without spin. A cell counts as relaxed if no force is over 0.15 eV/Å. A learned potential proposes how the ions follow a strain or a field, and directions in which it slides are pinned. That can leave one cell's modulus a fifth too high. The moduli are Voigt's averages, an upper bound. Neighbours are counted within 1.32 times the cation's usual distance to its three nearest anions, and their means are over the cations. The mean bond length averages each kind of bond's median. The formation energy is from the elements' crystals and molecules, whose runs had their own cutoff and k-meshes, with no correction. The electrons' responses are plain r²SCAN's. The spectrum is of independent electrons on a finer mesh, with the empty bands raised by HSE06's shift. Tauc's line is fitted where α is 30,000 to 200,000 per cm, and no gap is given where it ends well below the cells' lowest transitions. The index is at 633 nm, from ε∞ in a finite field, with that spectrum's dispersion.", "check_against_measurements": {"summary": "Against measurements on dense films and bulk glasses of oxides and oxynitrides, this method's mean error, and its root-mean-square error in a change, were: density 1% low and 5% (45 cases); Young's modulus 18% low and 21% (29 cases); index 1% high and 3% (34 cases); dielectric constant κ 3% low and 37% (76 cases); Tauc gap 13% low and 23% (31 cases, and 1 with no value). Over amorphous materials of all sorts, they were 1% high and 2% for 50 bond lengths, and 1% high and 13% for 53 coordination numbers. No formation energy or thermal conductivity was compared.", "properties": {"density": {"bar": "met", "least_change_taken_as_resolved": "12%"}, "Young's modulus": {"bar": "missed, with an error in a change of 21% (23% among films), against a bar of 11% and 64% for predicting no change", "least_change_taken_as_resolved": "26%"}, "refractive index": {"bar": "missed, with an error in a change of 4.1% among films, against a bar of 3.5% and 19% for predicting no change", "least_change_taken_as_resolved": "7%"}, "dielectric constant κ": {"bar": "missed, with an error in a change of 37% (45% among films), against a bar of 15% and 90% for predicting no change", "least_change_taken_as_resolved": "45%"}, "Tauc gap": {"bar": "missed, with an error in a change of 23%, against a bar of 9% and 39% for predicting no change", "least_change_taken_as_resolved": "26%"}, "mean bond length": {"bar": "missed, with an error in a change of 2.7% among films, against a bar of 2% and 22% for predicting no change", "least_change_taken_as_resolved": "4%"}, "mean coordination number": {"bar": "missed, with an error in a change of 13% (15% among films), against a bar of 10% and 69% for predicting no change", "least_change_taken_as_resolved": "17%"}}}, "atoms_in_the_cell": {"Al": 21, "N": 15, "O": 47, "Si": 19}, "density_g_per_cm3": 3.016, "youngs_modulus_gpa": 164.117, "mean_coordination": 4.175, "mean_bond_length_angstrom": 1.749, "formation_energy_ev_per_atom": -2.595, "static_dielectric_constant": 7.285, "refractive_index": 1.736, "tauc_gap_ev": 5.668, "bulk_modulus_gpa": 112.439, "shear_modulus_gpa": 65.295, "electronic_dielectric_constant": 2.962, "hse06_gap_between_levels_at_gamma_ev": 4.636, "failures": [], "structure_from_the_learned_potential": {"cubic_cell_side_angstrom": 10.446, "positions_angstrom": {"Al": [[5.429, 0.63, 9.342], [1.62, 0.597, 6.513], [5.695, 5.306, 1.767], [10.25, 1.973, 10.043], [8.415, 7.122, 8.475], [2.704, 2.477, 2.69], [7.72, 6.107, 4.167], [4.462, 2.844, 5.268], [1.547, 4.533, 9.094], [9.831, 5.424, 5.964], [2.6, 5.164, 4.422], [2.435, 5.258, 1.357], [2.193, 0.186, 9.292], [6.116, 3.486, 8.201], [1.233, 10.301, 4.01], [10.165, 6.36, 0.712], [0.233, 6.258, 3.41], [1.471, 10.365, 1.351], [7.478, 7.266, 1.086], [8.941, 4.029, 8.434], [1.009, 2.934, 5.064]], "N": [[7.694, 8.993, 1.71], [7.768, 2.908, 7.251], [6.344, 6.637, 5.228], [9.677, 9.66, 4.054], [6.582, 7.502, 8.034], [2.807, 3.276, 4.364], [9.378, 6.849, 4.559], [5.336, 9.711, 0.155], [9.19, 5.674, 7.666], [1.094, 10.277, 7.979], [5.285, 9.181, 5.737], [5.491, 2.513, 9.793], [2.918, 3.303, 9.355], [3.98, 7.404, 9.326], [2.054, 6.251, 2.856]], "O": [[1.785, 9.021, 2.752], [6.053, 6.576, 0.257], [4.731, 5.535, 3.23], [7.025, 1.178, 1.04], [10.103, 3.45, 6.196], [1.263, 5.697, 0.073], [7.988, 8.513, 6.058], [3.111, 7.93, 6.882], [3.727, 0.833, 8.598], [0.683, 1.14, 5.155], [3.55, 7.918, 4.249], [2.246, 2.202, 6.895], [0.093, 3.521, 9.093], [1.832, 0.966, 2.744], [2.254, 5.59, 7.927], [1.297, 7.804, 8.739], [9.293, 8.626, 8.55], [8.356, 4.638, 4.984], [7.246, 10.369, 4.406], [6.665, 0.57, 8.144], [2.635, 9.504, 0.147], [4.064, 4.752, 0.813], [7.786, 3.551, 9.76], [10.192, 10.131, 1.412], [10.026, 7.6, 2.047], [0.205, 8.442, 6.301], [6.459, 3.748, 1.589], [7.237, 6.171, 2.458], [9.671, 2.657, 1.095], [3.853, 7.781, 1.576], [2.533, 9.967, 5.356], [0.086, 3.121, 3.599], [8.436, 2.064, 4.555], [5.748, 3.979, 5.005], [3.774, 5.606, 5.607], [8.838, 0.482, 6.501], [9.088, 1.22, 9.027], [1.313, 1.144, 0.002], [8.682, 6.699, 10.313], [3.86, 2.221, 1.418], [0.904, 5.33, 4.964], [4.864, 1.239, 4.798], [5.539, 5.085, 8.563], [1.674, 3.664, 1.715], [4.693, 2.868, 7.147], [10.007, 5.15, 2.079], [5.405, 10.072, 2.832]], "Si": [[3.641, 8.741, 5.626], [5.18, 5.497, 4.831], [5.654, 10.349, 4.453], [8.645, 0.499, 4.88], [2.84, 7.772, 2.839], [9.394, 8.347, 5.283], [4.044, 8.584, 0.161], [8.099, 1.188, 7.785], [6.874, 2.735, 0.441], [3.389, 2.415, 8.02], [0.031, 3.551, 2.108], [5.543, 6.613, 9.061], [8.513, 3.199, 5.692], [9.305, 9.131, 2.263], [6.385, 10.134, 1.493], [6.467, 7.933, 6.333], [0.291, 8.818, 7.931], [2.669, 7.11, 8.209], [4.083, 3.187, 0.15]]}}, "structure_relaxed_by_dft": {"cubic_cell_side_angstrom": 10.433, "positions_angstrom": {"Al": [[5.419, 0.624, 9.315], [1.622, 0.595, 6.507], [5.685, 5.306, 1.756], [10.229, 1.967, 10.044], [8.404, 7.119, 8.468], [2.704, 2.465, 2.69], [7.715, 6.096, 4.159], [4.46, 2.839, 5.26], [1.533, 4.522, 9.079], [9.828, 5.424, 5.959], [2.599, 5.155, 4.415], [2.433, 5.243, 1.345], [2.191, 0.208, 9.291], [6.117, 3.483, 8.196], [1.238, 10.279, 4.008], [10.148, 6.35, 0.71], [0.232, 6.26, 3.402], [1.474, 10.344, 1.355], [7.467, 7.255, 1.086], [8.934, 4.026, 8.416], [1.021, 2.918, 5.076]], "N": [[7.679, 8.98, 1.706], [7.756, 2.903, 7.233], [6.342, 6.626, 5.227], [9.662, 9.65, 4.046], [6.57, 7.5, 8.032], [2.806, 3.269, 4.364], [9.366, 6.85, 4.552], [5.335, 9.697, 0.144], [9.188, 5.674, 7.659], [1.083, 10.282, 7.983], [5.284, 9.172, 5.732], [5.484, 2.502, 9.777], [2.911, 3.296, 9.34], [3.965, 7.389, 9.32], [2.05, 6.24, 2.844]], "O": [[1.782, 9.0, 2.754], [6.036, 6.57, 0.264], [4.726, 5.537, 3.221], [7.024, 1.177, 1.044], [10.098, 3.451, 6.195], [1.252, 5.682, 0.07], [7.981, 8.505, 6.063], [3.112, 7.909, 6.876], [3.721, 0.835, 8.572], [0.677, 1.129, 5.149], [3.551, 7.901, 4.251], [2.231, 2.216, 6.876], [0.085, 3.502, 9.089], [1.836, 0.957, 2.746], [2.241, 5.577, 7.911], [1.283, 7.794, 8.733], [9.27, 8.632, 8.543], [8.365, 4.639, 4.969], [7.24, 10.36, 4.391], [6.652, 0.564, 8.116], [2.629, 9.496, 0.148], [4.062, 4.749, 0.806], [7.763, 3.549, 9.724], [10.181, 10.118, 1.406], [10.007, 7.589, 2.042], [0.206, 8.441, 6.297], [6.455, 3.751, 1.577], [7.229, 6.162, 2.457], [9.644, 2.651, 1.108], [3.864, 7.778, 1.582], [2.532, 9.952, 5.355], [0.099, 3.126, 3.612], [8.428, 2.066, 4.539], [5.751, 3.97, 4.989], [3.77, 5.588, 5.604], [8.834, 0.486, 6.489], [9.066, 1.216, 9.028], [1.31, 1.155, 0.021], [8.667, 6.689, 10.298], [3.868, 2.219, 1.428], [0.906, 5.34, 4.955], [4.849, 1.233, 4.792], [5.526, 5.077, 8.553], [1.671, 3.651, 1.711], [4.697, 2.865, 7.13], [9.996, 5.144, 2.078], [5.389, 10.058, 2.819]], "Si": [[3.644, 8.729, 5.627], [5.176, 5.489, 4.823], [5.646, 10.332, 4.441], [8.641, 0.501, 4.866], [2.845, 7.754, 2.838], [9.379, 8.34, 5.281], [4.04, 8.574, 0.162], [8.088, 1.185, 7.774], [6.869, 2.729, 0.437], [3.385, 2.423, 7.995], [0.029, 3.545, 2.118], [5.528, 6.606, 9.053], [8.506, 3.199, 5.679], [9.286, 9.123, 2.258], [6.376, 10.12, 1.483], [6.46, 7.922, 6.333], [0.287, 8.823, 7.928], [2.657, 7.098, 8.203], [4.079, 3.176, 0.149]]}}, "run_times": ["melt and quench on the learned potential PET-MAD-S 1.6 (with VASP's single points, to correct its pressure), 6 runs (100 to 102 atoms): 5,727 to 10,890 s each on 4 vCPUs (AMD EPYC).", "r²SCAN+rVV10 relaxation in VASP, 6 runs (100 to 102 atoms): 216 to 560 s each on 16 vCPUs (AMD EPYC, Intel Xeon).", "r²SCAN response to a field in VASP, 4 runs (100 to 102 atoms): 607 to 1,729 s each on 16 vCPUs (AMD EPYC, Intel Xeon).", "r²SCAN+rVV10 force constants in VASP, 4 runs (100 to 102 atoms): 378 to 461 s each on 16 vCPUs (AMD EPYC, Intel Xeon).", "r²SCAN+rVV10 elastic constants in VASP, 6 runs (100 to 102 atoms): 604 to 854 s each on 16 vCPUs (AMD EPYC, Intel Xeon).", "HSE06 levels in VASP, 4 runs (100 to 102 atoms): 104 to 137 s each on 16 vCPUs (AMD EPYC, Intel Xeon).", "r²SCAN optical spectrum in VASP, 4 runs (100 to 102 atoms): 315 to 532 s each on 16 vCPUs (AMD EPYC, Intel Xeon)."]}